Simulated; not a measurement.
{"formula": "Zr3Co2AuAl3", "space_group": "P-62m", "property": "magnetic moments under pressure", "method": {"name": "r²SCAN, from cells of slightly less and more volume with the shape and atoms relaxed, at 0 K", "program": "dft", "known_error": "In our tests of r²SCAN on three strongly magnetic metals, the net moment's fall with pressure was within 12% of the measured one in two of them, but three times too small in YFe₂, and in 29 crystals whose d ln m/d ln V was 1 or more, another meta-GGA found no magnetic order in half, and typically differed by a factor of two in the rest."}, "notes": ["The values leave out spin–orbit coupling.", "The remaining notes are on the crystal's structure and ground state.", "r²SCAN puts the magnetic metals Cr, Fe and Co too low in energy beside many of their compounds, so one that has been made can seem unstable, most of all where that element is among its competing phases.", "r²SCAN can give a metal moments that are too large, or that the real one lacks, and can choose the wrong order."], "structure": {"cell": {"a": 7.174, "c": 3.401}, "sites": [["Zr", "3f", 0.4048, 0, 0], ["Co", "2d", "1/3", "2/3", 0.5], ["Au", "1a", 0, 0, 0], ["Al", "3g", 0.7259, 0, 0.5]], "relaxed_in": "r²SCAN", "starting_structure": "a calculated one from the Open Quantum Materials Database"}, "values": {"log_moment_slope_with_log_volume": 1.91, "hydrostatic_bulk_modulus_GPa": 140}, "ground_state": {"method": "r²SCAN", "program": "dft", "energy_above_hull_meV_per_atom": 25, "magnetic_order": "antiferromagnetic"}, "notes_on_the_results": {"notes": ["With 2% less and more volume (steps of 0.02 in ln V), and the shape and atoms relaxed, in the same magnetic order, the pressure changes by +2.91 and −2.68 GPa, which is a bulk modulus of 140 GPa. Each 1% of volume changes a by 0.31% and c by 0.37%.", "The integral of the spin density's size, which is 0.37 μB per atom, changes by −3.84% when squeezed and by +3.78% when stretched, so d ln m/d ln V is 1.91."]}, "run_times": {"this_property": ["r²SCAN relaxation in a fixed cell, 5 runs (9 atoms, 735 k-points, spin-polarised): from 21 s (1 step) to 62 s (2 steps) on 16 vCPUs, summing to 3.5 min."]}}